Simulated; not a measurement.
{"formula": "Ag2MoO2F4", "space_group": "C2/m", "property": "electronic permittivity and Born charges", "method": {"name": "HSE06 perturbation theory, with the ions held, on the structure from r²SCAN+rVV10", "program": "dft", "known_error": "In our tests of HSE06 on 19 crystals without moments, the electronic permittivity was typically 2% from the measured one, and at worst 35% too low, but no tested crystal was molecular or hydrogen-bonded."}, "notes": ["The indices and the reflectance, at normal incidence, hold well below the gap and above the vibrations, and the polarisability is by Clausius and Mossotti's relation. A single permittivity is a mean over directions, and the single index and the reflectance follow from the mean electronic permittivity. The principal indices are listed lowest first, and the birefringence is their spread.", "Tensors have x along a and y in the plane of a and b, and a Born tensor is that of the atom at its site's listed position, with a row for each direction of the field.", "The remaining notes are on the crystal's structure and ground state.", "r²SCAN+rVV10 puts Cu's and Ag's filled d levels too high, so such a compound's gap is typically 1 to 2 eV too narrow, and can close."], "caution": "Some of these results are doubtful; see the notes after them.", "values": {"electronic_permittivity": 3.75, "refractive_index": 1.94, "principal_refractive_indices": [1.713, 1.85, 2.215], "birefringence": 0.502, "reflectance_below_the_gap": 0.102, "electronic_polarisability_Å3_per_formula_unit": 13.5, "electronic_permittivity_tensor": [[3.72, 0, 0.97], [0, 3.42, 0], [0.97, 0, 4.12]], "born_charges_e": [{"site": "Ag", "mean": 1.46, "tensor": [[1.4, 0, 0.18], [0, 1.49, 0], [0.28, 0, 1.5]]}, {"site": "Mo", "mean": 6.3, "tensor": [[6.2, 0, 1.52], [0, 5.74, 0], [1.3, 0, 6.95]]}, {"site": "O", "mean": -2.13, "tensor": [[-2.22, 0, -1.64], [0, -1.31, 0], [-1.68, 0, -2.84]]}, {"site": "F", "mean": -1.24, "tensor": [[-1.14, -0.52, 0.35], [-0.57, -1.53, 0.48], [0.37, 0.4, -1.06]]}]}, "structure": {"cell": {"a": 9.62, "b": 5.36, "c": 4.677, "beta": 101.08}, "sites": [["Ag", "4i", 0.3378, 0, 0.6474], ["Mo", "2a", 0, 0, 0], ["O", "4i", 0.1454, 0, 0.304], ["F", "8j", 0.0916, 0.2573, 0.8193]], "relaxed_in": "r²SCAN+rVV10", "starting_structure": "a calculated one from the Alexandria database"}, "ground_state": {"method": "r²SCAN+rVV10", "program": "dft", "energy_above_hull_meV_per_atom": 109, "magnetic_order": "none"}, "notes_on_the_results": {"notes": ["Where the gap without exact exchange is narrow or closed, as it is here, HSE06's electronic permittivity can be far off.", "The structure's stability wasn't tested in HSE06. In r²SCAN+rVV10 a vibration at Γ is imaginary, at 92i cm⁻¹.", "The remaining notes are on the crystal's structure and ground state.", "The crystal's relaxation moved far from the starting structure."]}, "run_times": {"this_property": ["HSE06 single point (9 atoms, 72 k-points): 12 s on 16 vCPUs (Intel Xeon).", "HSE06 DFPT permittivity and Born charges with their ground state (9 atoms, 72 k-points, further k-points of its own for the field's response): 37 s on 16 vCPUs (AMD EPYC).", "Together these used 13 vCPU-minutes."]}}